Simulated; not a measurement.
{"step": "Ir(Cp)* → Ir* + (Cp)*", "abbreviations": {"Cp": "cyclopentadienyl, C5H5"}, "face": "IrSi(011)", "about": "Part of a network of reactions for the thermal atomic layer deposition of IrSi on itself. The slab was cut from the crystal at rev-vdW-DF2's lattice (a = 5.556, b = 3.295, c = 6.265 Å), and is 7.4 Å thick, with its lowest 50% of atoms held and Si outermost. In rev-vdW-DF2 it had the lowest surface energy, by only 1 to 3%, of 38 endings of 9 low-index faces that aren't polar, each in its smallest cell, at chemical potentials midway between those of the film's equilibria with its two neighbouring solids. In rev-vdW-DF2's tests of this slab with Cl, CO and an adatom, a finer k-mesh than the energies' moved an energy of adsorption by up to 0.03 eV (1.6%), and more held layers by 0.07 eV (4.1%), where the percentages are of those energies' mean size.", "method": "Plane-wave PAW DFT in our DFT code. rev-vdW-DF2 made the structures and vibrations, from starts that learned potentials proposed, and r²SCAN+rVV10, optB88-vdW and RPBE are single points on those structures. optB88-vdW is close kin to rev-vdW-DF2, so their agreement shows little, and RPBE has no dispersion, so it binds large fragments too weakly. A star marks what is adsorbed. Each fragment is alone in its cell on a clean face, where a film that grows is crowded and rough. Energies are electronic, with no zero-point energy unless they say so. The slab is Ir48Si48, with its lowest 48 atoms held, in a cell of 1.57 nm² by 25 Å, with a dipole correction. Its k-mesh is 2×2 shifted for structures and 2×2 shifted for energies, which are extrapolated from a Gaussian smearing of 0.2 eV. Each energy had a search for lower electronic states. rev-vdW-DF2's also tested for a magnet, and the other methods have spin only where it found one. Wavenumbers are with the slab held still, so by the reduced mass the stretch of a bond to one of its atoms is too low, by up to about half where that atom is much the lighter. Reactants and products are each at their lowest found, and apart, from runs that aren't among those timed here. Atoms count as bonded within 1.22 times the sum of their covalent radii plus 0.1 Å, and hollows of different stacking aren't told apart.", "search": "The learned potential PET-MAD began 32 scans, and refined the lowest, which it also tried at 24 other places. Another learned potential climbed from 32 copies of the lowest tops. DFT tried 1 of the lowest paths, and a lower one may exist. Moves between sites and conformers are taken to be faster than the step. One calculator jumped between all these structures, which is the likely cause of any warning on its trajectory's energy.", "known_errors": ["Against 15 barriers of small molecules on Ru, Rh, Ir and NiAl, derived from measurements (three are those of functionals that match molecular beams, one of them RPBE), the mean absolute error was 0.41 eV (46% of the mean size) in rev-vdW-DF2, 0.50 (55%) in r²SCAN+rVV10, 0.35 (39%) in optB88-vdW and 0.16 (18%) in RPBE. On average rev-vdW-DF2 put the 7 from the gas 0.56 eV (77%) too low, the 5 splittings on the surface 0.29 eV (31%) too low and the 3 recombinations 0.28 eV (22%) too high. In rev-vdW-DF2, 29 differences between them of over 0.2 eV (0.87 on average) were 58% off, and 86% had the right sign. So rev-vdW-DF2 missed our pass mark (0.2 eV and 25%, with differences under 50% off and 85% right in sign). RPBE met it. Trends between faces are barely tested. No measured case had a halogen, a precursor or a large ligand, or was on Mo or a silicide.", "In all 26 whole reactions that were checked against tabulated enthalpies (of metal halides, carbonyls and RuO₄), all four methods put the way from the gaseous precursor to the film too far uphill, by a mean 1.6 to 1.9 eV a molecule (47% to 57% of the mean size). Their spread doesn't show this error, and how it's shared among the steps is unknown.", "A random 162 steps were searched again on PET-MAD alone, about three times as hard and from another seed. In rev-vdW-DF2 its top was over 0.1 eV lower (about 14% of a typical barrier) in 24, and that much higher in 11. Only 10 of the lower ones were converged saddles that lead to the products, and those were at most 0.5 eV lower.", "As a test of the program alone, VASP made r²SCAN+rVV10 single points on the same structures for 1099 steps of smaller fragments without spin. Its barriers differed from our DFT code's by a mean 0.004 eV (0.6% of their mean size), and by at most 0.03."], "outcome": "The top is a saddle that was converged on DFT's forces, with a negative curvature along its mode. DFT relaxations from its two sides gave the structures before and after it. Those could stop at 0.05 eV/Å, so either may be a shelf and no true minimum. It's the highest point of a path of several stages, not all of which DFT followed. The reactants are still whole on both sides of this saddle, so it only changes how they're bound. A further search went on from there towards the products, and its top lies 0.13 eV lower in rev-vdW-DF2.", "top_above_the_reactants_eV": {"rev-vdW-DF2": 1.87, "r²SCAN+rVV10": 2.18, "optB88-vdW": 1.76, "RPBE": 2.22, "range": "0.46 eV, 23% of their mean size (0.42 eV without RPBE)"}, "reaction_energy_eV": {"rev-vdW-DF2": 1.33, "r²SCAN+rVV10": 1.62, "optB88-vdW": 1.18, "RPBE": 1.76, "range": "0.58 eV, 39% of their mean size (0.44 eV without RPBE)", "signs": "agree"}, "rates": {"about": "By transition-state theory, at kT/h over the highest in free energy of the top and the two sides, with no tunnelling, diffusion or count of equivalent paths. Where two fragments meet, a constant is per site, and is to be multiplied by both coverages. The adsorbate's atoms vibrate harmonically on a rigid slab, with imaginary modes and those under 50 cm⁻¹ raised to that, which understates the entropy of what is loosely bound.", "°C": [200, 300, 400], "forward": {"rev-vdW-DF2_zero_point_change_to_the_top_eV": -0.05, "rev-vdW-DF2_prefactor_over_the_top_at_300_°C_per_s": "6.9e+11", "log10_rate_constant_per_s": {"rev-vdW-DF2": [-7.5, -4.1, -1.7], "r²SCAN+rVV10": [-10.8, -6.8, -4.1], "optB88-vdW": [-6.3, -3.2, -0.9], "RPBE": [-11.3, -7.2, -4.4], "range": [5.0, 4.0, 3.5], "range_without_RPBE": [4.5, 3.6, 3.2]}}, "backward": {"rev-vdW-DF2_zero_point_change_to_the_top_eV": -0.02, "rev-vdW-DF2_prefactor_over_the_top_at_300_°C_per_s": "9.2e+12", "log10_rate_constant_per_s": {"rev-vdW-DF2": [7.3, 8.3, 9.1], "r²SCAN+rVV10": [7.2, 8.2, 9.0], "optB88-vdW": [6.9, 8.0, 8.7], "RPBE": [8.2, 9.1, 9.7], "range": [1.3, 1.1, 1.0], "range_without_RPBE": [0.4, 0.3, 0.4]}}}, "in_rev-vdW-DF2": {"apart": {"Ir(Cp)*": "Ir to 2 Ir and 2 Si", "Ir*": "Ir to 4 Ir and 2 Si", "(Cp)*": "C to 1 Ir; C to 1 Si (×2)"}, "along_the_path": {"before": {"eV_against_the_top_on_the_structures_mesh": -0.18, "parting_Ir1–C6_Å": 2.16, "bonded": "Ir to 2 Ir and 2 Si; C to 1 Si"}, "top": {"eV_against_the_top_on_the_structures_mesh": 0.0, "parting_Ir1–C6_Å": 2.09, "bonded": "Ir to 2 Ir and 2 Si; C to 1 Si"}, "after": {"eV_against_the_top_on_the_structures_mesh": -0.63, "parting_Ir1–C6_Å": 2.17, "bonded": "Ir to 3 Ir and 2 Si; C to 1 Si"}}, "at_the_top": {"bonds_to_the_slab_Å": {"Ir1–Si(s)": [2.35, 2.9], "Ir1–Ir(s)": [2.6, 2.72], "C2–Si(s)": [2.01]}, "own_bonds_Å": {"Ir1–C4": 2.16, "C2–C4": 1.53, "Ir1–C6": 2.09, "C4–C6": 1.45, "Ir1–C8": 2.4, "C6–C8": 1.45, "C2–C10": 1.49, "C8–C10": 1.4}, "bader_charge_e": -0.69, "bader_charges_e": {"Ir1": -0.21, "C2": -0.5, "C4": -0.07, "C6": -0.12, "C8": -0.07, "C10": -0.04}, "work_function_eV": {"clean": 4.95, "with_it": 4.29}, "d_band_centre_of_the_bonded_atoms_when_clean_eV": -2.11, "largest_move_of_a_slab_atom_Å": 0.41, "wavenumbers_cm-1": "125i 60 82 111 140 205 223 323 375 574 604 741 746 779 796 883 896 899 942 989 1000 1025 1070 1169 1227 1289 1354 1395 2856 3079 3104 3106 3131", "structure_Å": "Ir1 0.00 0.00 1.20; C2 -2.67 -0.80 2.07; H3 -3.44 -1.32 2.68; C4 -1.28 -1.43 2.18; H5 -1.12 -2.49 1.95; C6 -0.47 -0.69 3.12; H7 0.34 -1.06 3.75; C8 -1.11 0.60 3.24; H9 -0.73 1.46 3.80; C10 -2.36 0.56 2.61; H11 -3.06 1.39 2.58; Si(s) 0.74 0.54 -1.55; Ir(s) 1.37 -1.60 -0.51; Ir(s) -1.27 -0.77 -0.94; Si(s) -1.11 1.68 -0.01; Si(s) -3.40 -0.88 0.20"}}, "run_times": ["a search for a fragment's poses with the learned potential PET-MAD (107 atoms): 253 s on 16 vCPUs (AMD EPYC).", "a search for a step's saddles with the learned potential PET-MAD, 2 runs (107 atoms): 1,173 to 1,678 s each on 16 vCPUs (AMD EPYC).", "rev-vdW-DF2 search for a saddle and its ends in our DFT code, with the learned potential PET-MAD choosing the steps, 2 runs (107 atoms): 476 to 2,445 s each on 16 vCPUs (AMD EPYC).", "rev-vdW-DF2 relaxation of a slab in our DFT code (96 atoms): 55 s on 16 vCPUs (AMD EPYC).", "rev-vdW-DF2 single point on a slab in our DFT code, with a search for lower electronic states, 3 runs (96 to 107 atoms): 29 to 341 s each on 16 vCPUs (AMD EPYC).", "r²SCAN+rVV10 single point on a slab in our DFT code, with a search for lower electronic states, 2 runs (96 to 107 atoms): 116 to 139 s each on 16 vCPUs (AMD EPYC).", "optB88-vdW single point on a slab in our DFT code, with a search for lower electronic states, 2 runs (96 to 107 atoms): 31 to 56 s each on 16 vCPUs (AMD EPYC).", "RPBE single point on a slab in our DFT code, with a search for lower electronic states, 2 runs (96 to 107 atoms): 21 to 27 s each on 16 vCPUs (AMD EPYC).", "searches for saddles and their ends with a learned potential, and not DFT (107 atoms): 23 s on one shared H100.", "rev-vdW-DF2 force constants of an adsorbate by finite differences in our DFT code, 2 runs (107 atoms): 657 to 794 s each on 16 vCPUs (AMD EPYC)."]}